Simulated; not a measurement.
{"formula": "K5TlF6", "space_group": "C2/m", "property": "refractive index and optical absorption", "method": {"name": "r²SCAN with spin–orbit coupling, by independent particles, with the shift that would give HSE06's gap without the coupling, and without excitons, local fields or phonons", "program": "dft", "known_error": "In our tests it missed 15 measured gaps of compounds of Tl, Pb or Bi by 0.4 eV on average, mostly too low, and eight refractive indices were 4% too high."}, "notes": ["Each transition is smeared by 0.1 eV, which limits how well an onset is placed.", "In our tests on five halides of Tl or Pb, HSE06's gap with the coupling was 0.4 to 1.0 eV narrower than the measured one.", "The remaining notes are on the crystal's structure and ground state.", "Without spin–orbit coupling, the gap in r²SCAN of a halide of Tl or Pb is typically about 10% too narrow.", "With spin–orbit coupling a gap in r²SCAN is usually too narrow, so it needn't be nearer the real one than the gap without."], "values": {"refractive_index_at_long_wavelengths": 1.53, "electronic_permittivity": 2.33, "refractive_index_at_589_nm": 1.55, "birefringence_at_long_wavelengths": 0.0, "birefringence_at_589_nm": 0.001, "abbe_number": 40, "onset_of_direct_absorption_at_1_per_μm_eV": 5.74, "onset_above_band_gap_eV": 0.04, "onset_of_direct_absorption_at_10_per_μm_eV": 5.74, "direct_absorption_at_589_nm_per_μm": 0, "efficiency_of_an_ideal_solar_cell_0.5_μm_thick_by_direct_absorption_percent": 0.0}, "structure": {"cell": {"a": 6.57, "b": 11.376, "c": 6.569, "beta": 109.5}, "sites": [["K", "2a", 0, 0, 0], ["K", "4g", 0, 0.3349, 0], ["K", "4h", 0, 0.1669, 0.5], ["Tl", "2d", 0, 0.5, 0.5], ["F", "4i", 0.2431, 0, 0.7545], ["F", "8j", 0.2442, 0.1708, 0.2453]], "relaxed_in": "r²SCAN", "starting_structure": "a calculated one from the Alexandria database"}, "ground_state": {"method": "r²SCAN", "program": "dft", "energy_above_hull_meV_per_atom": 9, "magnetic_order": "none"}, "notes_on_the_results": {"notes": ["Every transition is moved up by 0.85 eV, which without the coupling would make the least direct gap 6.12 eV, as in HSE06. The coupling narrows r²SCAN's least direct gap by 0.38 eV, to 4.89 eV, which the shift makes 5.74 eV. It narrows r²SCAN's band gap by 0.38 eV, and the same change turns the 6.08 eV in HSE06 into 5.70 eV.", "Up to 13 eV, the mean ε₂, smoothed by 0.1 eV, has 6 peaks, of which the lowest in energy and the most prominent are 3.1 at 5.9 eV, 2.5 at 6.9 eV, 1.9 at 8.5 eV and 1.7 at 11.2 eV.", "Without the coupling, by the same functional and shift, absorption would reach 1 per μm at 6.12 eV, which is 0.04 eV above its band gap of 6.08 eV; the index at 589 nm would be 1.54; the Abbe number would be 43.4; a film's efficiency would be 0.0%."]}, "run_times": {"this_property": ["r²SCAN single point (12 atoms, 36 k-points): 8 s on 4 vCPUs (Intel Xeon).", "HSE06 single point with band energies (12 atoms, 3×3×3 k-mesh, bands at 7 k-points): 18 s on 16 vCPUs (Intel Xeon).", "r²SCAN+SOC single point with band energies (12 atoms, 36 k-points, with a search for the band edges over many further k-points): 6 s on 16 vCPUs (AMD EPYC).", "r²SCAN+SOC single point with independent-particle optics (12 atoms, 4×4×4 k-mesh, 12×12×12 k-mesh for the optics, 192 bands): 5.4 min on 16 vCPUs (Intel Xeon).", "r²SCAN single point with independent-particle optics (12 atoms, 4×4×4 k-mesh, 12×12×12 k-mesh for the optics, 96 bands): 35 s on 16 vCPUs (AMD EPYC).", "r²SCAN single point with independent-particle optics (12 atoms, 84 k-points, 96 bands, k·p interpolation between the k-points): 66 s on 4 vCPUs (Intel Xeon).", "Together these used 1.8 vCPU-hours."]}}